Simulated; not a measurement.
{"material": "amorphous SiO₂/largely crystalline HfO₂ with an oxide layer of 50% Ba and 50% Th", "family": "dipole layers between amorphous silica and largely crystalline hafnia", "design": {"dopant": "Ba", "codopant": "Th", "share": 50}, "added_cations_1e14_per_cm2": {"Ba": 3.63, "Th": 3.63}, "method": "Learned potentials made this structure. NEP89 quenched the two films, and PET-MAD relaxed them, and then, with every mass set to 25 u, melted the middle of the stack at 5000 K, held it at 3200 K for 4.5 ps, cooled it to 1400 K in 9 ps and then to 100 K, and relaxed it. r²SCAN at 500 eV (PAW, Γ point, dipole correction) then relaxed it for up to 12 steps, towards 0.12 eV/Å. Atoms tagged 0 stayed where the potentials put them, and those tagged 2 moved as one body. The undoped stacks' and crystalline oxides' values were calculated beforehand in the DFT code, with the same PAW files. A threshold shift is the vacuum step of a blank, which is the same stack with a layer of HfO₂, less this stack's.", "check_against_measurements": "This method missed its check: for six elements, differences between mean shifts were 0.32 V off, where 0.25 was allowed and predicting no change gives 0.44. That supports a large change's direction, and not its size. The other quantities are unchecked. No measured shift was compared for Ba. No measured shift was compared for Th.", "limits": "There is no silicon channel, gate metal or fixed charge, and the layer was put at the interface by hand. The potentials have no explicit long-range electrostatics. PET-MAD's energies favour large dipoles more than r²SCAN's do, so it probably exaggerates differences between layers. The slab's free faces can set its gap. The melt's height is fixed by an assumed volume for each oxide, which the added thickness mostly repeats.", "note": "This is one small glass. Its step scatters from glass to glass by 0.6 to 1.2 V, depending on the layer, so only the mean of many is a prediction. A state's shares are as the DFT code divides it among the atoms, and another division would give other shares.", "zero_of_the_shifts": "The blank only adds HfO₂ to HfO₂, which should shift nothing, yet its vacuum step lies 0.26 ± 0.05 V from that of the stack with no layer, for an unknown cause. So the zero of these shifts is unsure by about that much, and those from the blank were mostly more negative than the measured ones.", "threshold_shift_of_all_cells_V": {"mean": -1.018, "standard_error": 0.074, "cells": 128, "mean_from_the_stack_with_no_layer": -0.753}, "r2SCAN": {"vacuum_step_hafnia_less_silica_eV": -0.134, "slab_gap_eV": 3.589, "highest_filled_state_shares": {"O": 0.93, "Si": 0.01, "Hf": 0.03, "Ba": 0.03, "Th": 0.0}, "lowest_empty_state_shares": {"O": 0.63, "Si": 0.18, "Hf": 0.01, "Ba": 0.06, "Th": 0.13}, "threshold_shift_V": -1.484, "largest_force_left_eV_per_angstrom": 0.06, "dopants": {"Ba": {"effective_coordination_number": 5.01, "oxygen_bond_angstrom": 2.697, "share_of_its_oxygens_on_Si": 0.53, "share_of_its_oxygens_on_Hf": 0.63}, "Th": {"effective_coordination_number": 5.51, "oxygen_bond_angstrom": 2.35, "share_of_its_oxygens_on_Si": 0.57, "share_of_its_oxygens_on_Hf": 0.57}}, "Si_O_Si_bridges": 39, "oxygens_on_one_Si": 18, "O_O_bonds": 0}, "structure_from_the_learned_potentials": {"cell_angstrom": [10.5, 10.5, 30.0], "elements": "O O O O Si O Si O O O O O Si O O Si Si Si O Si Si O O O Si O Si O O Si O O O Si O O O O O Si Si O O Si O O O O O Si Si O O O O O O Si Si O Si O O O Si Si O O Si O O Si O O Hf Hf O O O O O O O O O Hf Hf O Hf O Hf Hf Hf Hf O O Hf O Hf O O O O O O O O Hf Hf O Hf Hf Hf O O O Hf O O O O O O Hf O Hf O O O O O O Hf Hf O O O Hf O O O O Hf Hf O Ba O O O O O Th O O O Ba Ba O O Ba Th Th Th O", "tags": "10110000110111101011100100001110110111110001000101110100000011100101001011211212112221121211122221221211121222221122222121121111121221211112221211111111111111111111", "positions_angstrom": [[3.457, 8.88, 9.689], [8.443, 6.073, 7.978], [4.635, 6.77, 10.79], [5.237, 0.058, 12.141], [9.724, 2.888, 8.459], [2.887, 0.908, 8.163], [4.263, 3.494, 7.131], [10.034, 6.24, 5.968], [0.954, 9.48, 10.093], [9.165, 10.29, 11.603], [4.219, 4.968, 6.464], [9.984, 6.61, 10.348], [3.687, 1.669, 9.332], [1.76, 2.37, 12.953], [0.685, 5.687, 12.658], [7.697, 0.242, 5.989], [8.893, 1.33, 11.116], [8.454, 5.959, 6.344], [7.276, 1.56, 11.258], [0.658, 6.793, 11.48], [4.974, 4.991, 14.349], [3.634, 6.554, 8.326], [2.22, 6.694, 6.162], [9.121, 8.934, 14.051], [1.938, 1.7, 7.077], [7.77, 4.581, 5.754], [6.352, 8.117, 6.248], [4.83, 7.526, 6.104], [7.825, 5.184, 10.437], [6.085, 0.519, 10.859], [10.346, 2.832, 14.584], [3.028, 2.708, 6.375], [8.918, 8.835, 9.161], [9.008, 5.596, 9.476], [8.655, 2.882, 7.271], [9.295, 1.787, 9.614], [4.262, 6.526, 14.237], [3.794, 3.938, 13.934], [2.83, 0.983, 10.576], [4.704, 10.497, 17.124], [7.491, 9.409, 8.632], [9.236, 10.458, 5.545], [0.541, 7.594, 8.062], [9.956, 9.499, 12.827], [6.641, 9.567, 5.516], [3.904, 3.24, 8.723], [10.012, 4.357, 9.094], [6.666, 9.779, 9.992], [6.643, 8.289, 7.831], [3.436, 7.221, 9.813], [0.24, 1.919, 13.342], [2.71, 9.481, 12.12], [7.672, 0.173, 7.623], [0.242, 8.196, 12.24], [0.144, 10.117, 7.83], [0.609, 8.67, 5.661], [5.844, 3.1, 6.96], [0.024, 8.908, 8.91], [0.727, 7.261, 6.462], [7.322, 1.73, 5.436], [2.762, 1.953, 16.744], [9.673, 2.26, 12.16], [2.053, 6.855, 10.619], [1.306, 0.767, 5.905], [0.179, 10.134, 6.2], [2.46, 9.836, 10.571], [0.671, 2.4, 7.878], [3.818, 9.16, 14.434], [3.73, 6.478, 6.728], [7.495, 7.1, 5.702], [5.208, 1.425, 9.802], [7.357, 3.101, 6.343], [10.296, 5.397, 20.992], [9.006, 6.956, 19.398], [7.466, 7.149, 24.135], [4.482, 3.557, 20.148], [6.062, 2.606, 19.389], [8.614, 1.9, 24.563], [10.265, 5.354, 15.717], [8.94, 3.651, 22.75], [10.193, 1.984, 20.888], [0.42, 4.406, 18.482], [3.363, 5.396, 24.561], [0.966, 3.647, 22.558], [0.927, 8.899, 24.516], [7.632, 9.005, 15.632], [2.304, 5.34, 17.925], [8.615, 8.898, 24.564], [0.72, 3.699, 20.358], [6.214, 3.652, 22.551], [5.877, 5.733, 17.619], [6.201, 0.649, 20.147], [3.99, 7.189, 20.126], [7.466, 3.65, 24.137], [3.369, 8.903, 24.56], [6.173, 8.901, 24.505], [4.805, 8.902, 23.03], [5.83, 7.386, 16.457], [10.057, 8.9, 23.041], [3.368, 1.9, 24.559], [3.806, 6.95, 18.095], [3.685, 3.65, 22.742], [4.712, 5.404, 20.968], [8.708, 7.56, 16.477], [4.703, 8.939, 20.916], [3.69, 7.15, 22.75], [8.705, 0.005, 16.251], [4.805, 1.902, 23.03], [7.469, 0.148, 24.137], [0.924, 1.901, 24.518], [10.057, 1.901, 23.042], [2.219, 3.648, 24.14], [9.431, 0.141, 20.317], [2.376, 3.533, 16.646], [8.938, 7.153, 22.745], [6.168, 5.401, 24.507], [2.219, 7.15, 24.141], [6.216, 7.148, 22.549], [0.968, 7.153, 22.556], [8.021, 1.025, 19.267], [3.688, 0.152, 22.743], [4.281, 4.511, 18.382], [0.475, 10.367, 19.204], [2.223, 0.149, 24.142], [2.264, 8.442, 20.151], [7.571, 7.536, 20.61], [2.25, 5.807, 19.99], [6.685, 8.251, 13.869], [7.513, 9.456, 20.465], [0.921, 5.404, 24.509], [6.128, 6.93, 19.424], [8.611, 5.402, 24.56], [4.802, 5.399, 23.032], [9.502, 6.002, 17.478], [6.173, 1.903, 24.504], [2.362, 1.21, 18.103], [4.907, 0.077, 18.751], [0.583, 7.158, 20.169], [9.98, 8.748, 21.006], [8.941, 0.15, 22.751], [0.967, 0.149, 22.561], [6.216, 0.149, 22.55], [3.911, 7.674, 16.048], [10.053, 5.403, 23.036], [6.067, 10.144, 16.369], [5.705, 4.289, 10.929], [2.103, 1.174, 15.453], [6.177, 5.094, 13.267], [4.537, 1.588, 20.985], [2.453, 6.204, 16.055], [0.781, 6.983, 18.118], [2.631, 0.197, 20.085], [5.52, 4.742, 15.857], [4.364, 1.52, 16.529], [0.443, 0.239, 13.416], [0.49, 9.634, 16.711], [8.554, 6.11, 13.757], [7.727, 5.0, 17.645], [3.482, 9.436, 16.976], [7.535, 2.209, 17.046], [3.185, 0.691, 13.579], [1.531, 4.494, 14.55], [4.955, 8.115, 12.724], [2.52, 2.921, 20.131]]}, "structure_after_r2SCAN": {"cell_angstrom": [10.5, 10.5, 30.0], "elements": "O O O O Si O Si O O O O O Si O O Si Si Si O Si Si O O O Si O Si O O Si O O O Si O O O O O Si Si O O Si O O O O O Si Si O O O O O O Si Si O Si O O O Si Si O O Si O O Si O O Hf Hf O O O O O O O O O Hf Hf O Hf O Hf Hf Hf Hf O O Hf O Hf O O O O O O O O Hf Hf O Hf Hf Hf O O O Hf O O O O O O Hf O Hf O O O O O O Hf Hf O O O Hf O O O O Hf Hf O Ba O O O O O Th O O O Ba Ba O O Ba Th Th Th O", "tags": "10110000110111101011100100001110110111110001000101110100000011100101001011211212112221121211122221221211121222221122222121121111121221211112221211111111111111111111", "positions_angstrom": [[3.474, 8.92, 9.618], [8.443, 6.073, 7.978], [4.654, 6.811, 10.748], [5.302, 0.172, 12.118], [9.724, 2.888, 8.459], [2.887, 0.908, 8.163], [4.263, 3.494, 7.131], [10.034, 6.24, 5.968], [0.976, 9.511, 10.065], [9.186, 10.334, 11.566], [4.219, 4.968, 6.464], [9.982, 6.637, 10.318], [3.699, 1.672, 9.318], [1.863, 2.458, 12.85], [0.743, 5.728, 12.577], [7.697, 0.242, 5.989], [8.934, 1.373, 11.091], [8.454, 5.959, 6.344], [7.317, 1.63, 11.217], [0.68, 6.835, 11.421], [5.091, 5.121, 14.223], [3.634, 6.554, 8.326], [2.22, 6.694, 6.162], [9.266, 9.044, 14.031], [1.938, 1.7, 7.077], [7.77, 4.581, 5.754], [6.352, 8.117, 6.248], [4.83, 7.526, 6.104], [7.809, 5.194, 10.408], [6.134, 0.588, 10.82], [10.443, 2.917, 14.484], [3.028, 2.708, 6.375], [8.916, 8.832, 9.153], [9.008, 5.596, 9.473], [8.655, 2.882, 7.271], [9.299, 1.77, 9.569], [4.379, 6.648, 14.12], [3.941, 4.062, 13.761], [2.854, 1.004, 10.562], [4.798, 10.623, 16.939], [7.491, 9.409, 8.632], [9.236, 10.458, 5.545], [0.541, 7.594, 8.062], [10.041, 9.577, 12.766], [6.641, 9.567, 5.516], [3.904, 3.24, 8.723], [10.012, 4.357, 9.094], [6.682, 9.803, 9.994], [6.643, 8.289, 7.831], [3.456, 7.264, 9.785], [0.348, 2.008, 13.246], [2.792, 9.49, 12.068], [7.672, 0.173, 7.623], [0.277, 8.244, 12.17], [0.144, 10.117, 7.83], [0.609, 8.67, 5.661], [5.844, 3.1, 6.96], [0.024, 8.908, 8.91], [0.727, 7.261, 6.462], [7.322, 1.73, 5.436], [2.825, 2.054, 16.61], [9.752, 2.323, 12.077], [2.057, 6.906, 10.541], [1.306, 0.767, 5.905], [0.179, 10.134, 6.2], [2.488, 9.85, 10.544], [0.671, 2.4, 7.878], [3.962, 9.257, 14.328], [3.73, 6.478, 6.728], [7.495, 7.1, 5.702], [5.234, 1.436, 9.743], [7.357, 3.101, 6.343], [10.439, 5.54, 20.811], [9.152, 7.084, 19.237], [7.629, 7.295, 23.948], [4.658, 3.689, 19.984], [6.227, 2.729, 19.223], [8.777, 2.046, 24.376], [10.383, 5.471, 15.572], [9.103, 3.797, 22.563], [10.362, 2.115, 20.7], [0.558, 4.544, 18.318], [3.526, 5.542, 24.373], [1.129, 3.793, 22.37], [1.09, 9.045, 24.328], [7.726, 9.097, 15.55], [2.46, 5.457, 17.802], [8.778, 9.044, 24.376], [0.873, 3.843, 20.192], [6.378, 3.798, 22.363], [6.039, 5.866, 17.485], [6.335, 0.75, 19.978], [4.139, 7.329, 19.973], [7.629, 3.796, 23.949], [3.532, 9.049, 24.372], [6.336, 9.047, 24.317], [4.968, 9.048, 22.843], [5.966, 7.532, 16.328], [10.22, 9.046, 22.854], [3.532, 2.046, 24.372], [3.942, 7.082, 17.948], [3.848, 3.796, 22.555], [4.871, 5.549, 20.788], [8.828, 7.654, 16.371], [4.856, 9.112, 20.72], [3.853, 7.296, 22.563], [8.783, 0.093, 16.185], [4.968, 2.047, 22.842], [7.632, 0.294, 23.949], [1.088, 2.047, 24.331], [10.22, 2.047, 22.855], [2.382, 3.794, 23.953], [9.558, 0.281, 20.131], [2.491, 3.638, 16.516], [9.101, 7.299, 22.558], [6.332, 5.546, 24.32], [2.382, 7.296, 23.954], [6.379, 7.294, 22.361], [1.131, 7.298, 22.369], [8.144, 1.123, 19.079], [3.852, 0.298, 22.556], [4.447, 4.655, 18.229], [0.587, 10.48, 19.015], [2.387, 0.295, 23.954], [2.412, 8.578, 19.986], [7.722, 7.656, 20.452], [2.39, 5.958, 19.844], [6.86, 8.344, 13.739], [7.656, 9.567, 20.302], [1.084, 5.55, 24.321], [6.273, 7.071, 19.262], [8.774, 5.548, 24.372], [4.966, 5.545, 22.845], [9.646, 6.102, 17.35], [6.336, 2.048, 24.316], [2.504, 1.344, 17.994], [5.059, 0.227, 18.546], [0.721, 7.305, 20.0], [10.127, 8.89, 20.83], [9.105, 0.296, 22.563], [1.13, 0.295, 22.374], [6.38, 0.295, 22.363], [4.027, 7.782, 15.94], [10.216, 5.549, 22.848], [6.13, 10.284, 16.135], [5.658, 4.33, 10.94], [2.103, 1.267, 15.362], [6.295, 5.249, 13.144], [4.672, 1.717, 20.799], [2.584, 6.285, 15.919], [0.926, 7.108, 17.955], [2.747, 0.304, 19.955], [5.64, 4.882, 15.723], [4.409, 1.617, 16.284], [0.549, 0.323, 13.278], [0.578, 9.685, 16.562], [8.657, 6.233, 13.696], [7.865, 5.11, 17.502], [3.577, 9.555, 16.839], [7.64, 2.327, 16.885], [3.273, 0.757, 13.537], [1.634, 4.589, 14.464], [5.104, 8.21, 12.632], [2.684, 3.127, 19.93]]}, "run_times": ["melt and quench of 2 cells with the learned potential PET-MAD, 64 runs (164 atoms): 2,105 to 6,146 s each on 4 vCPUs (AMD EPYC, Intel Xeon).", "r²SCAN relaxation, 128 runs (164 atoms): 163 to 2,644 s each on 16 vCPUs (AMD EPYC, Intel Xeon).", "HSE06 single point, 4 runs (164 atoms): 470 to 730 s each on 16 vCPUs (AMD EPYC, Intel Xeon)."]}